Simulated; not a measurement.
{"formula": "La2Pd3PtGa4", "space_group": "P-4m2", "property": "orbital make-up of the electronic states", "method": {"name": "r²SCAN, with Löwdin's projections of the states", "program": "our DFT code", "known_error": "In our tests on 61 crystals, our DFT code and VASP agreed within 0.05 eV on a centre and 1 point on a share nine times in ten, but another choice of orbitals often changes a share by 10 to 60% of itself, and typically moves a centre by 0.1 eV, or by 0.3 for an early metal's d and 0.7 for a metal's p."}, "notes": ["Our DFT code projects the states on free atoms' orbitals, made orthogonal by Löwdin's method, and our own script averages over energy, so counts and shares are approximate.", "A shell's centre is the mean energy of the middle 80% of its filled states, over all its element's atoms, and its marks are the means around their 10% and 90% points. Its count includes its share of the bonds, so a formally empty shell has one too.", "Energies are from the Fermi level, and states are counted down to −12 eV, or −17 for La 5d, Ga 4s and Ga 4p. A shell may have gaps between its marks, so its centre is a mean and needn't be a level. Weight in a distant band can pull a mark far out, and the centre too.", "Densities of states are of both spins, and are converged to about 5%, except beside narrow peaks and in dips. Those at the Fermi level are averaged over about 0.1 eV, so beside a steep edge they take in its tail.", "The rest of the states lies in shells that aren't named, such as most elements' outer s, or in no orbital, as between the atoms. Most metals' empty p shells aren't projected on, so their neighbours' counts and shares take in part of that weight.", "The d shell of La is wide enough to take in part of the neighbours' states, so its weight in the filled states and at the Fermi level can be too high.", "The f shell of La is empty in the free atom, so its count is mixed in from other states, and its weight in the filled states and at the Fermi level depends much on the projection.", "These states are calculated without spin–orbit coupling, which would split Pt 5d."], "structure": {"cell": {"a": 4.4, "c": 10.109}, "sites": [["La", "2g", 0, 0.5, 0.2502], ["Pd", "1a", 0, 0, 0], ["Pd", "2g", 0, 0.5, 0.6284], ["Pt", "1b", 0.5, 0.5, 0], ["Ga", "1c", 0.5, 0.5, 0.5], ["Ga", "1d", 0, 0, 0.5], ["Ga", "2g", 0, 0.5, 0.8754]], "relaxed_in": "r²SCAN", "starting_structure": "a calculated one from the Alexandria database"}, "values": {"filled_shells": {"La 5d": {"electrons_per_atom": 2.0, "centre_eV": -2.53, "lower_mark_eV": -6.8, "upper_mark_eV": -0.2}, "La 4f": {"electrons_per_atom": 0.2, "centre_eV": -1.9, "lower_mark_eV": -4.8, "upper_mark_eV": -0.2}, "Pd 4d": {"electrons_per_atom": 9.2, "centre_eV": -3.47, "lower_mark_eV": -4.8, "upper_mark_eV": -2.2}, "Pt 5d": {"electrons_per_atom": 8.9, "centre_eV": -3.55, "lower_mark_eV": -5.1, "upper_mark_eV": -2.1}, "Ga 4s": {"electrons_per_atom": 1.2, "centre_eV": -6.6, "lower_mark_eV": -8.4, "upper_mark_eV": -1.6}, "Ga 4p": {"electrons_per_atom": 2.1, "centre_eV": -2.8, "lower_mark_eV": -5.8, "upper_mark_eV": -0.3}}, "states_at_the_fermi_level_per_eV_per_atom": 0.65, "mean_states_per_eV_per_atom_in_ranges_from_the_fermi_level": {"−1.5 to 0 eV": 0.48, "−0.3 to 0 eV": 0.68, "0 to 0.3 eV": 0.62, "0 to 1.5 eV": 0.5}, "shares_at_the_fermi_level_percent": {"Ga 4p": 41, "La 5d": 28, "Pd 4d": 11, "Pt 5d": 6, "Ga 4s": 3, "La 4f": 3, "the rest": 7}, "states_at_the_fermi_level_per_eV_per_atom_of_its_element": {"La 5d": 0.92, "La 4f": 0.1, "Pd 4d": 0.24, "Pt 5d": 0.39, "Ga 4s": 0.055, "Ga 4p": 0.66}}, "ground_state": {"method": "r²SCAN", "program": "our DFT code", "energy_above_hull_meV_per_atom": 20, "magnetic_order": "none"}, "repeats": [{"of": "the analysis of the shells", "report": ["Our own script projected VASP's r²SCAN states of our DFT code's structure on free atoms' orbitals, made orthogonal by Löwdin's method, so counts and shares are approximate.", "Filled states per atom, of the shells that this analysis covers, with their centre, and in brackets their mean energies around the 10% and the 90% mark: La 5d, 2.0 electrons at −2.54 eV (−6.80 to −0.22); La 4f, 0.2 electrons at −1.96 eV (−4.89 to −0.17); Pd 4d, 9.2 electrons at −3.46 eV (−4.80 to −2.24); Pt 5d, 9.0 electrons at −3.54 eV (−5.08 to −2.10); Ga 4s, 1.2 electrons at −6.60 eV (−8.40 to −1.64); Ga 4p, 2.1 electrons at −2.80 eV (−5.81 to −0.32).", "Energies are from the Fermi level, and states are counted down to −12 eV, or −17 for La 5d, Ga 4s and Ga 4p. A shell may have gaps between its marks, and a little weight in a distant band can pull either one far out. The d shell of La is wide enough to take in part of its neighbours' states, so its count can be too high. The f shell of La is empty in the free atom, so what is counted in it is mixed in from other states, and depends much on the projection."]}, {"of": "the analysis of the Fermi level", "report": ["Our own script projected VASP's r²SCAN states of our DFT code's structure on free atoms' orbitals, made orthogonal by Löwdin's method, so counts and shares are approximate.", "States at the Fermi level, per eV and per atom of each element: La 5d 0.935, La 4f 0.106, Pd 4d 0.249, Pt 5d 0.400, Ga 4s 0.055 and Ga 4p 0.666. So the states there are 28% La 5d, 3% La 4f, 11% Pd 4d, 6% Pt 5d, 3% Ga 4s, 41% Ga 4p and 7% in other orbitals. The d shell of La is wide enough to take in part of its neighbours' states, so its share can be too high. The f shell of La is empty in the free atom, so its share depends much on the projection.", "All the states, of both spins, per eV and atom: 0.656 at the Fermi level. Below it they average 0.675 over 0.3 eV and 0.485 over 1.5 eV, and above it 0.622 and 0.500.", "Within 1.5 eV of the Fermi level, and averaged over about 0.1 eV, that density is highest (0.69) at −0.15 eV. It is lowest (0.31) at −1.30 eV."]}], "notes_on_the_results": {"notes": ["Within 1.5 eV of the Fermi level the density of states, per eV and atom and averaged over about 0.1 eV, is highest (0.69) at −0.15 eV. Within 1.5 eV of the Fermi level it is lowest (0.31) at −1.30 eV."]}, "run_times": {"this_property": ["Our DFT code, r²SCAN single point with density of states (10 atoms, 256 k-points, 1,575-point k-mesh for the density of states): 31 s on 16 vCPUs (AMD EPYC)."]}}